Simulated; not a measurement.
{"formula": "Ca5Mg3", "space_group": "Cmmm", "property": "relaxed structure and formation energy", "method": {"name": "r²SCAN", "program": "dft", "known_error": "On alloys and other crystals with few anions or none in our tests, it missed measured formation enthalpies by 0.05 eV per atom and volumes by 1.5% on average. Its competing phases and elements may have used any of our builds. Put on one zero, their energies agreed within 0.13 meV per atom in nine of ten, but about one magnetic run in fifty ended in another state."}, "notes": ["A learned potential took the relaxation's first steps, and DFT finished it. No distortion of lower symmetry was looked for, except any that an order of spins or orbitals brings, so the crystal may be unstable against one.", "The hull is built from a list of measured and predicted phases of these elements, in the same method. Most of those were relaxed by a learned potential and then loosely by DFT, which in a few left the potential's cell as it was.", "The states at the Fermi level are averaged over about 0.1 eV.", "A label such as Ca1 counts that element's sites, in the structure's order.", "The formation energy is relative to fcc Ca and hcp Mg."], "structure": {"cell": {"a": 8.363, "b": 11.462, "c": 5.696}, "sites": [["Ca", "2a", 0, 0, 0], ["Ca", "4e", 0.25, 0.25, 0], ["Ca", "4h", 0.2728, 0, 0.5], ["Mg", "2b", 0.5, 0, 0], ["Mg", "4j", 0, 0.2362, 0.5]], "relaxed_in": "r²SCAN", "before_relaxation": {"source": "a calculated one from the Alexandria database", "space_group": "Cmmm", "cell": {"a": 8.37, "b": 11.367, "c": 5.681}, "sites": [["Ca", "2a", 0, 0, 0], ["Ca", "4e", 0.25, 0.25, 0], ["Ca", "4h", 0.274, 0, 0.5], ["Mg", "2b", 0.5, 0, 0], ["Mg", "4j", 0, 0.2351, 0.5]]}}, "values": {"formation_energy_eV_per_atom": -0.026, "energy_above_hull_meV_per_atom": 48, "cohesive_energy_eV_per_atom": 1.97, "band_gap_eV": 0.0, "states_at_fermi_level_per_eV_per_atom": 0.92, "unenhanced_sommerfeld_coefficient_mJ_per_K2_per_mol_of_atoms": 2.17, "density_g_per_cm3": 1.66, "volume_Å3_per_atom": 34.12, "magnetic_order": "none", "dimensions_of_bonding": 3, "is_polar": false, "nearest_neighbours_Å": {"Ca–Mg": 3.42, "Ca–Ca": 3.55}, "neighbours": {"Ca1": "8 Ca (4 at 3.55 and 4 at 3.65 Å) and 4 Mg at 3.93 Å", "Ca2": "6 Mg (4 at 3.54 and 2 at 3.55 Å) and 6 Ca (2 at 3.55 and 4 at 4.04 Å)", "Ca3": "6 Mg (2 at 3.42, 2 at 3.54 and 2 at 3.57 Å) and 7 Ca (2 at 3.65, 1 at 3.80 and 4 at 4.04 Å)", "Mg1": "8 Ca (4 at 3.42 and 4 at 3.55 Å) [cube]", "Mg2": "10 Ca (6 at 3.54, 2 at 3.57 and 2 at 3.93 Å)"}, "lowest_mixture_of_other_formulas": [{"formula": "CaMg2", "space_group": "P6_3/mmc", "share_of_atoms": 0.562, "formation_energy_eV_per_atom": -0.131, "structure_is_from": "the Materials Project"}, {"formula": "Ca", "share_of_atoms": 0.438}], "energy_above_that_mixture_meV_per_atom": 48}, "notes_on_the_results": {"notes": ["Another structure of this formula, one from Alexandria in space group P4/mmm, lies 30 meV per atom below the crystal. That structure has a formation energy of −0.056 eV per atom and 34.3 Å³ per atom, and is listed with 8 atoms in its primitive cell. On its own mesh of k-points, that structure's gap is zero in r²SCAN.", "No lower state came from starting with parallel or opposed spins."]}, "run_times": {"relaxation_and_ground_state": ["The learned potential PET-MAD, first guess at the structure, which DFT may not use (8 atoms): 8 s on 4 vCPUs (AMD EPYC).", "r²SCAN single point, 8 runs (8 atoms): from 8 s (120 k-points, light settings) to 22 s (120 k-points, spin-polarised, light settings) on 4 vCPUs (Intel Xeon), summing to 2.1 min.", "r²SCAN single point, 3 runs (16 atoms, spin-polarised, light settings): from 4 s (60 k-points) to 14 s (72 k-points) on 16 vCPUs, summing to 30 s.", "r²SCAN relaxation (8 atoms, 160 k-points, 4 steps): 4 s on 16 vCPUs (AMD EPYC).", "r²SCAN single point with band energies (8 atoms, 192 k-points, bands at 137 k-points): 9 s on 16 vCPUs (AMD EPYC).", "Together these used 20 vCPU-minutes."]}}